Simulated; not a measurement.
{"formula": "Hf5C4N", "space_group": "Immm", "property": "electric field gradients and quadrupole couplings", "method": {"name": "r²SCAN", "program": "dft", "known_error": "In our tests on 74 crystals, 83 quadrupole couplings of various elements lay typically 10% from the measured ones, and within 25% four times in five, though small ones can be far off."}, "notes": ["The gradients are for atoms at rest. Vzz is the tensor's principal value of largest size. A coupling is the size of eQVzz/h, for the isotope's tabulated quadrupole moment Q (Stone, IAEA, INDC(NDS)-0833, 2021). A site's number counts its element's sites in the structure's order.", "Spin–orbit coupling is left out, which can move the gradients at and beside Hf. In our tests it moved some heavy elements' by next to nothing, and Bi's in Bi₂Se₃ by over half."], "caution": "Some of these results are doubtful; see the notes after them.", "values": {"sites": {"Hf1": {"Vzz_1e21_V_per_m2": 22.0, "asymmetry": 0.02, "isotope": "177Hf", "quadrupole_coupling_size_MHz": 1795, "highest_NQR_line_MHz": 385}, "Hf2": {"Vzz_1e21_V_per_m2": -2.37, "asymmetry": 0.21, "isotope": "177Hf", "quadrupole_coupling_size_MHz": 193, "highest_NQR_line_MHz": 41.2}, "Hf3": {"Vzz_1e21_V_per_m2": -9.79, "asymmetry": 0.28, "isotope": "177Hf", "quadrupole_coupling_size_MHz": 798, "highest_NQR_line_MHz": 170}, "C1": {"Vzz_1e21_V_per_m2": 0.12, "asymmetry": 0.36}, "C2": {"Vzz_1e21_V_per_m2": 0.22, "asymmetry": 0.38}, "N": {"Vzz_1e21_V_per_m2": 0.7, "asymmetry": 0.86, "Vzz_axis": "along a", "isotope": "14N", "quadrupole_coupling_size_MHz": 0.345, "highest_NQR_line_MHz": 0.333}}}, "structure": {"cell": {"a": 3.268, "b": 4.615, "c": 16.346}, "sites": [["Hf", "2a", 0, 0, 0], ["Hf", "4i", 0, 0, 0.2], ["Hf", "4i", 0, 0, 0.3982], ["C", "4j", 0.5, 0, 0.0986], ["C", "4j", 0.5, 0, 0.3018], ["N", "2d", 0.5, 0, 0.5]], "relaxed_in": "r²SCAN", "starting_structure": "a calculated one from the Alexandria database"}, "ground_state": {"method": "r²SCAN", "program": "dft", "energy_above_hull_meV_per_atom": 0, "magnetic_order": "none"}, "notes_on_the_results": {"notes": ["By Löwdin's projections, N's p orbital along the axis of Vzz holds 1.41 electrons, and the two across it 1.43 each on average. These counts move charge from anions to cations, so they compare only between sites with like neighbours, and to about 0.03 electron. In our tests an imbalance of under 0.2 electron followed the gradient poorly.", "At Hf1, Hf2, Hf3, C1 and C2, a coarser mesh of k-points may change the gradient by up to a quarter, or by 0.04 × 10²¹ V/m² where it is small.", "Where the asymmetry is near 1, Vzz's sign and axis say little."]}, "run_times": {"this_property": ["r²SCAN single point with electric field gradients, 2 runs (10 atoms): 17 s (1,620 k-points) and 28 s (3,125 k-points) on 16 vCPUs (AMD EPYC).", "r²SCAN single point (10 atoms, 675 k-points): 39 s on 4 vCPUs (AMD EPYC).", "Together these used 15 vCPU-minutes."]}}